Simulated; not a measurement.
{"formula": "AgCo5Se8", "space_group": "Cm", "property": "band gap", "method": {"name": "HSE06, without phonons or spin–orbit coupling", "program": "dft", "known_error": "In our tests HSE06 left no gap in two magnets that are measured to have one of about 1 eV or more."}, "notes": ["The calculation keeps the crystal's symmetry, so it could miss a gap that needs orbitals or charges to order, or atoms to pair.", "The remaining notes are on the crystal's structure and ground state.", "Without a U, r²SCAN can turn an insulating sulfide or selenide with moments into a metal, as r²SCAN did GaV₄S₈ in our tests, though most such metals had no gap in HSE06 either.", "r²SCAN can give a metal moments that are too large, or that the real one lacks, and can choose the wrong order."], "caution": "The crystal's structure or ground state is in some doubt; see the notes after the results.", "structure": {"cell": {"a": 18.544, "b": 3.509, "c": 8.214, "beta": 107.22}, "sites": [["Ag", "2a", 0, -0.5, 0], ["Co", "2a", 0.1273, 0, 0.4908], ["Co", "2a", 0.1777, 0, 0.8252], ["Co", "2a", 0.4744, 0, 0.5234], ["Co", "2a", 0.7742, 0, 0.1917], ["Co", "2a", 0.8159, 0, 0.5496], ["Se", "2a", 0.0423, 0, 0.698], ["Se", "2a", 0.2376, 0, 0.366], ["Se", "2a", 0.2994, 0, 0.0273], ["Se", "2a", 0.391, 0, 0.7021], ["Se", "2a", 0.55, 0, 0.3363], ["Se", "2a", 0.6539, 0, 0.9981], ["Se", "2a", 0.712, 0, 0.6695], ["Se", "2a", 0.8978, 0, 0.3833]], "relaxed_in": "r²SCAN", "starting_structure": "a calculated one from the Alexandria database"}, "values": {"band_gap_eV": 0.0}, "ground_state": {"method": "r²SCAN", "program": "dft", "energy_above_hull_meV_per_atom": 60, "band_gap_eV": 0.0, "magnetic_order": "antiferromagnetic", "kind_of_order_is_decided_in_this_method": false}, "notes_on_the_results": {"notes": ["The valence and conduction bands overlap, by at least 0.62 eV.", "The remaining notes are on the crystal's structure and ground state.", "The crystal's relaxation moved far from the starting structure.", "The magnetic order is undecided, since a start with parallel spins from this structure ends lower.", "Relaxed from the crystal's structure, a start with parallel spins ends as low or lower, so the magnetic order is in doubt."]}, "run_times": {"this_property": ["HSE06 single point with band energies (28 atoms, 24 k-points, bands at 9 k-points, spin-polarised): 2.9 h on 32 vCPUs (Intel Xeon).", "PBEsol+U single point, 6 runs (28 atoms, 8 k-points, spin-polarised): 32 to 98 s each on 4 vCPUs (Intel Xeon), summing to 6.1 min.", "PBEsol+U search for the lowest filling of the orbitals (28 atoms, 8 k-points, spin-polarised, light settings): 11 min on 16 vCPUs (Intel Xeon).", "HSE06 single point with band energies (28 atoms, 24 k-points, bands at 9 k-points, spin-polarised): 8.6 min on 32 vCPUs (Intel Xeon).", "Together these used 100 vCPU-hours."]}}